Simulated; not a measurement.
{"formula": "LaCoGe3", "space_group": "I4mm", "property": "sound speeds, the Debye temperature, and rough estimates of the thermal conductivity", "method": {"name": "Christoffel's equation for sound, starting from the crystal as relaxed in revPBE", "program": "dft", "run_in": "revPBE", "by_quantity": ["Debye temperature, longitudinal speed of sound, transverse speed of sound: revPBE, from the elastic constants"], "in_general": "The elastic constants, from strained cells in the ground state's own method, give the speeds and the Debye temperature. Cahill's model gives the conductivity of a glass, and Slack's formula a rough one for the crystal, with no scattering calculated and the anharmonicity guessed from Poisson's ratio. In our test on 51 measured crystals, with r²SCAN's elastic constants, Slack's was typically off by a factor of 2.6, either way. The ground state's own program gives the stresses. Our own scripts fit the elastic constants to them, and apply the published formulas."}, "values": {"longitudinal_sound_speed_of_a_polycrystal_in_km/s": 4.71, "shear_sound_speed_of_a_polycrystal_in_km/s": 2.69, "Debye_mean_of_the_sound_speeds_in_km/s": 2.99, "highest_sound_speed_in_any_direction_in_km/s": 4.82, "lowest_sound_speed_in_any_direction_in_km/s": 2.56, "acoustic_impedance_of_a_polycrystal_in_MRayl": 33.7, "Debye_temperature_from_the_elastic_constants_in_K": 332, "least_lattice_thermal_conductivity_at_300_K_by_Cahill's_model_in_W/(m_K)": 0.72, "lattice_thermal_conductivity_at_300_K_by_Slack's_formula_in_W/(m_K)": null}, "structure": {"cell": {"a": 4.39, "c": 9.996}, "sites": [["La", "2a", 0, 0, 0], ["Co", "2a", 0, 0, 0.3341], ["Ge", "2a", 0, 0, 0.5664], ["Ge", "4b", 0, 0.5, 0.2414]], "relaxed_in": "revPBE", "starting_structure": "a measured one from the Crystallography Open Database"}, "notes_on_the_results": {"notes": ["Sound, from the elastic constants by the DFT code's revPBE: in a polycrystal 4.71 km/s lengthwise and 2.69 in shear, from a bulk modulus of 89.6 GPa, a shear modulus of 51.8 GPa and a density of 7.17 g/cm³. Its acoustic impedance is 33.7 MRayl.", "The three waves' speeds in km/s are 4.82, 2.81 and 2.56 along a; 4.65, 2.56 and 2.56 along c. Over all directions they range from 2.56 to 4.82.", "Debye temperature: 332 K, from a mean speed of 2.99 km/s, which is over the single crystal's directions and weights the slowest waves most.", "Cahill's model gives 0.72 W/(m K) at 300 K for the conductivity that its lattice would have as a glass, which is roughly the least that it could have.", "In revPBE it is a metal, whose electrons carry and scatter heat, so Slack's estimate is left out."]}, "run_times": {"this_calculation": ["revPBE relaxation in a fixed cell for the elastic constants, 4 runs (5 atoms, 16×16×16 k-mesh, 5 steps): 75 s to 2.0 min each on 16 vCPUs, summing to 7.1 min."]}}